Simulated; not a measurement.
{"formula": "Zn3Cr4(PO4)6", "space_group": "P-1", "property": "refractive index and optical absorption", "method": {"name": "r²SCAN+U by independent particles, moved to HSE06's gap, without excitons, local fields, phonons or spin–orbit coupling", "program": "dft", "known_error": "We have no test on magnets, and in our tests on 54 other crystals with direct gaps over 1.2 eV, it missed the refractive index measured below the gap by 3% on average."}, "notes": ["In a magnet one shift for all transitions is crude, and those within an ion's own shell, which colour many such crystals, are missing.", "The onsets share the error of HSE06's gap. In our tests on 44 magnetic insulators of 3d metals, HSE06 missed the measured gap, mostly an edge of absorption, by 0.7 eV on average, and was usually too wide.", "The remaining notes are on the crystal's structure and ground state.", "In our tests on oxides, the gap in r²SCAN with a U missed measured ones by 0.5 eV on average, and was about as often too wide as too narrow.", "r²SCAN+U can choose the wrong magnetic order, or give one to a crystal that really has none."], "values": {"refractive_index_at_long_wavelengths": 1.79, "electronic_permittivity": 3.19, "refractive_index_at_589_nm": 1.81, "refractive_index_at_589_nm_by_polarisation": {"at 51° from a": 1.79, "at 22° from b": 1.82, "at 29° from c": 1.83}, "birefringence_at_long_wavelengths": 0.039, "birefringence_at_589_nm": 0.041, "abbe_number": 45, "onset_of_direct_absorption_at_1_per_μm_eV": 4.69, "onset_above_band_gap_eV": 0.28, "onset_of_direct_absorption_at_10_per_μm_eV": 5.83, "direct_absorption_at_589_nm_per_μm": 0, "efficiency_of_an_ideal_solar_cell_0.5_μm_thick_by_direct_absorption_percent": 0.0}, "structure": {"cell": {"a": 6.293, "b": 7.837, "c": 9.277, "alpha": 105.43, "beta": 108.04, "gamma": 101.44}, "sites": [["Zn", "1a", 0, 0, 0], ["Zn", "2i", 0.2907, 0.8138, 0.2951], ["Cr", "2i", 0.0489, 0.7149, 0.5228], ["Cr", "2i", 0.3819, 0.4582, 0.1089], ["P", "2i", 0.0939, 0.5977, 0.8342], ["P", "2i", 0.2247, 0.1468, 0.7654], ["P", "2i", 0.3942, 0.2347, 0.3679], ["O", "2i", 0.0132, 0.187, 0.6554], ["O", "2i", 0.0718, 0.549, 0.6552], ["O", "2i", 0.1204, 0.5333, 0.1589], ["O", "2i", 0.1177, 0.7952, 0.9165], ["O", "2i", 0.2092, 0.9457, 0.702], ["O", "2i", 0.2234, 0.2003, 0.9393], ["O", "2i", 0.2472, 0.2865, 0.4642], ["O", "2i", 0.2745, 0.0356, 0.2397], ["O", "2i", 0.3151, 0.5445, 0.9194], ["O", "2i", 0.3677, 0.7564, 0.5051], ["O", "2i", 0.4473, 0.368, 0.2826], ["O", "2i", 0.4552, 0.2678, 0.7683]], "relaxed_in": "r²SCAN+U (U = 1 eV on Cr)", "starting_structure": "a calculated one from the Open Quantum Materials Database"}, "ground_state": {"method": "r²SCAN+U", "program": "dft", "energy_above_hull_meV_per_atom": 0, "magnetic_order": "antiferromagnetic"}, "notes_on_the_results": {"notes": ["Every transition is moved up by 1.56 eV, which makes the least direct gap 4.42 eV, as in HSE06. That is also its band gap, to within 0.02 eV.", "The transition across r²SCAN+U's least direct gap is forbidden or nearly so: its Kane energy 2|p|²/m is under 0.01 eV. The first transition at that point whose mean Kane energy is 1 eV or more lies 2.41 eV higher.", "Some polarisation reaches 1 per μm at 4.66 eV, and at 4.83 eV all of them do, a spread of 0.17 eV. The first polarisation lies at 39° from b and the last at 41° from c, 88° apart.", "Up to 11 eV, the mean ε₂, smoothed by 0.1 eV, has a peak of 2.3 at 8.7 eV."]}, "run_times": {"this_property": ["HSE06 single point with band energies (74 atoms, 6 k-points, bands at 6 k-points, spin-polarised): 72 s on 32 vCPUs (AMD EPYC).", "r²SCAN+U single point with independent-particle optics (74 atoms, 48 k-points, 24-point k-mesh for the optics, 493 bands, k·p interpolation between the k-points, spin-polarised): 5.2 min on 16 vCPUs (AMD EPYC).", "r²SCAN+U single point with independent-particle optics (74 atoms, 48 k-points, 1 k-point for the optics, 146 empty bands, spin-polarised): 3.6 min on 16 vCPUs (AMD EPYC).", "Together these used 3.0 vCPU-hours."]}}